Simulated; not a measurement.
{"formula": "Sr2Au3SnGe4", "space_group": "P-4m2", "property": "plasma frequency and Fermi velocity", "method": {"name": "r²SCAN", "program": "The DFT code and BoltzTraP2 26.3.1", "known_error": "In our tests on 28 metals, its plasma frequencies missed the measured ones by 13% in the median and were mostly too high, most of all in the magnets Fe and FeSn, at 1.7 and 2.6 times the measured."}, "notes": ["BoltzTraP2 interpolated the bands from 3969 irreducible k-points. The sums over the Fermi surface are at 300 K, without spin–orbit coupling. The plasma frequency is Drude's, unscreened. All electrons are taken to have one mean free path λ, which isn't calculated. Correlations that make electrons heavier are left out."], "values": {"plasma_frequency_eV": 3.52, "rms_fermi_velocity_1e5_m_per_s": 5.99, "resistivity_times_mean_free_path_1e-16_ohm_m2": 25.2, "lowest_plasma_frequency_eV": 2.23, "highest_plasma_frequency_eV": 4.01, "resistivity_times_mean_free_path_along_best_axis_1e-16_ohm_m2": 20.2, "resistivity_times_mean_free_path_along_worst_axis_1e-16_ohm_m2": 49.8}, "structure": {"cell": {"a": 4.552, "c": 10.855}, "sites": [["Sr", "2g", 0, 0.5, 0.2622], ["Au", "1a", 0, 0, 0], ["Au", "2g", 0, 0.5, 0.6238], ["Sn", "1b", 0.5, 0.5, 0], ["Ge", "1c", 0.5, 0.5, 0.5], ["Ge", "1d", 0, 0, 0.5], ["Ge", "2g", 0, 0.5, 0.8564]], "relaxed_in": "r²SCAN", "starting_structure": "a calculated one from the Alexandria database"}, "ground_state": {"method": "r²SCAN", "program": "dft", "energy_above_hull_meV_per_atom": 60, "magnetic_order": "none"}, "notes_on_the_results": {"notes": ["The plasma frequency is 4.01 eV in the ab plane and 2.23 along c, with a root mean square of 3.52. On their own k-mesh, these sums have 0.30 states per eV and atom at the Fermi level.", "The resistivity times λ is 20.2 × 10⁻¹⁶ Ω m² in the ab plane and 49.8 along c, with a harmonic mean of 25.2."]}, "run_times": {"this_property": ["r²SCAN single point with band energies (10 atoms, 196 k-points, bands at 40 k-points): 27 s on 4 vCPUs (AMD EPYC).", "r²SCAN single point with band energies, 12 runs (10 atoms, 196 k-points): from 17 s (bands at 105 k-points) to 64 s (bands at 1,323 k-points) on 16 vCPUs (AMD EPYC), summing to 8.1 min.", "BoltzTraP2, band interpolation and Boltzmann transport, 5 runs (10 atoms): from 3 s (4 bands, 40 irreducible k-points) to 14 s (5 bands, 1,470 irreducible k-points) on 4 vCPUs (Intel Xeon), summing to 30 s.", "BoltzTraP2, band interpolation and Boltzmann transport (10 atoms, 5 bands, 3,969 irreducible k-points): 1.9 min on 32 vCPUs (AMD EPYC).", "Together these used 3.2 vCPU-hours."]}}